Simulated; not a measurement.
{"formula": "Rb2CdBr4", "space_group": "P2_1/m", "property": "electric field gradients and quadrupole couplings", "method": {"name": "r²SCAN+rVV10", "program": "dft", "known_error": "In our tests on 74 crystals, 83 quadrupole couplings of various elements lay typically 10% from the measured ones, and within 25% four times in five, though small ones can be far off."}, "notes": ["The gradients are for atoms at rest. Vzz is the tensor's principal value of largest size. A coupling is the size of eQVzz/h, for the isotope's tabulated quadrupole moment Q (Stone, IAEA, INDC(NDS)-0833, 2021). A site's number counts its element's sites in the structure's order.", "The remaining notes are on the crystal's structure and ground state.", "The gap of a halide in r²SCAN+rVV10 is typically 25 to 35% too narrow, by our tests."], "caution": "The crystal's structure or ground state is in some doubt; see the notes after the results.", "values": {"sites": {"Rb1": {"Vzz_1e21_V_per_m2": -2.68, "asymmetry": 0.23, "isotope": "87Rb", "quadrupole_coupling_size_MHz": 8.66, "highest_NQR_line_MHz": 4.37}, "Rb2": {"Vzz_1e21_V_per_m2": -1.29, "asymmetry": 0.32, "isotope": "87Rb", "quadrupole_coupling_size_MHz": 4.16, "highest_NQR_line_MHz": 2.11}, "Cd": {"Vzz_1e21_V_per_m2": 2.17, "asymmetry": 0.62}, "Br1": {"Vzz_1e21_V_per_m2": 23.7, "asymmetry": 0.16, "Vzz_axis": "towards a neighbouring Cd", "isotope": "79Br", "quadrupole_coupling_size_MHz": 177, "highest_NQR_line_MHz": 89.0}, "Br2": {"Vzz_1e21_V_per_m2": 22.4, "asymmetry": 0.03, "Vzz_axis": "towards a neighbouring Cd", "isotope": "79Br", "quadrupole_coupling_size_MHz": 167, "highest_NQR_line_MHz": 83.6}, "Br3": {"Vzz_1e21_V_per_m2": 18.6, "asymmetry": 0.1, "Vzz_axis": "towards a neighbouring Cd", "isotope": "79Br", "quadrupole_coupling_size_MHz": 139, "highest_NQR_line_MHz": 69.4}}}, "structure": {"cell": {"a": 7.568, "b": 7.536, "c": 9.487, "beta": 109.01}, "sites": [["Rb", "2e", 0.2139, 0.25, 0.052], ["Rb", "2e", 0.2678, 0.25, 0.5697], ["Cd", "2e", 0.7766, 0.25, 0.2036], ["Br", "2e", 0.5781, 0.25, 0.3791], ["Br", "2e", 0.5926, 0.25, 0.9197], ["Br", "4f", -0.0144, 0.0115, 0.7341]], "relaxed_in": "r²SCAN+rVV10", "starting_structure": "a calculated one from the Open Quantum Materials Database"}, "ground_state": {"method": "r²SCAN+rVV10", "program": "dft", "energy_above_hull_meV_per_atom": 37, "magnetic_order": "none"}, "notes_on_the_results": {"notes": ["By Löwdin's projections, Br1's p orbital along the axis of Vzz holds 1.79 electrons, and the two across it 1.95 each on average; Br2's p orbital along the axis of Vzz holds 1.80 electrons, and the two across it 1.95 each on average; Br3's p orbital along the axis of Vzz holds 1.81 electrons, and the two across it 1.94 each on average. These counts move charge from anions to cations, so they compare only between sites with like neighbours, and to about 0.03 electron. In our tests an imbalance of under 0.2 electron followed the gradient poorly.", "The remaining notes are on the crystal's structure and ground state.", "Another structure of this formula, one built by analogy with a form of Rb₂CdCl₄, in space group I4/mmm, lies 6 meV per atom below the crystal."]}, "run_times": {"this_property": ["r²SCAN+rVV10 single point with electric field gradients (14 atoms, 72 k-points): 13 s on 16 vCPUs (Intel Xeon).", "r²SCAN+rVV10 single point (14 atoms, 72 k-points): 12 s on 16 vCPUs (Intel Xeon).", "Together these used 6.7 vCPU-minutes."]}}